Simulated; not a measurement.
{"formula": "Y5PtCu4", "space_group": "P4/mmm", "property": "electric field gradients and quadrupole couplings", "method": {"name": "r²SCAN", "program": "dft", "known_error": "These runs use's own PAW data, which differ from the ground state's."}, "notes": ["The gradients are for atoms at rest. Vzz is the tensor's principal value of largest size. A coupling is the size of eQVzz/h, for the isotope's tabulated quadrupole moment Q (Stone, IAEA, INDC(NDS)-0833, 2021). A site's number counts its element's sites in the structure's order.", "Spin–orbit coupling is left out, which can move the gradients at and beside Pt. In our tests it moved some heavy elements' by next to nothing, and Bi's in Bi₂Se₃ by over half.", "We haven't compared a gradient at Pt with measurement, so the known error doesn't cover it."], "values": {"sites": {"Y1": {"Vzz_1e21_V_per_m2": 0.27, "asymmetry": 0.0}, "Y2": {"Vzz_1e21_V_per_m2": -0.39, "asymmetry": 0.0}, "Y3": {"Vzz_1e21_V_per_m2": 0.12, "asymmetry": 0.0}, "Pt": {"Vzz_1e21_V_per_m2": -6.19, "asymmetry": 0.0, "Vzz_axis": "along c"}, "Cu1": {"Vzz_1e21_V_per_m2": -0.29, "asymmetry": 0.0, "isotope": "63Cu", "quadrupole_coupling_size_MHz": 1.54, "highest_NQR_line_MHz": 0.771}, "Cu2": {"Vzz_1e21_V_per_m2": 0.56, "asymmetry": 0.0, "isotope": "63Cu", "quadrupole_coupling_size_MHz": 2.96, "highest_NQR_line_MHz": 1.48}}}, "structure": {"cell": {"a": 3.471, "c": 17.333}, "sites": [["Y", "1a", 0, 0, 0], ["Y", "2g", 0, 0, 0.2001], ["Y", "2g", 0, 0, 0.4007], ["Pt", "1d", 0.5, 0.5, 0.5], ["Cu", "2h", 0.5, 0.5, 0.0992], ["Cu", "2h", 0.5, 0.5, 0.2988]], "relaxed_in": "r²SCAN", "starting_structure": "a calculated one from the Alexandria database"}, "ground_state": {"method": "r²SCAN", "program": "dft", "energy_above_hull_meV_per_atom": 46, "magnetic_order": "none"}, "notes_on_the_results": {"notes": ["By Löwdin's projections in the DFT code, Pt's d orbitals hold 9.05 electrons, and dxy + dx²−y² − (dxz + dyz)/2 − dz² is +0.03, with z along the axis of Vzz. These counts move charge from anions to cations, so they compare only between sites with like neighbours, and to about 0.03 electron. A positive imbalance makes Vzz more positive, but uneven p orbitals, which aren't counted, often outweigh it.", "The gradient at Pt is what is left of large parts that cancel.", "At Y1, Y2, Y3, Cu1 and Cu2, a coarser mesh of k-points may change the gradient by up to a quarter, or by 0.04 × 10²¹ V/m² where it is small."]}, "run_times": {"this_property": ["r²SCAN single point with electric field gradients (10 atoms, 1,944 k-points): 62 s on 4 vCPUs (Intel Xeon).", "r²SCAN single point with electric field gradients on a coarser k-mesh as a check (10 atoms, 900 k-points): 82 s on 4 vCPUs (Intel Xeon).", "r²SCAN single point (10 atoms, 392 k-points): 35 s on 4 vCPUs (AMD EPYC).", "Together these used 12 vCPU-minutes."]}}